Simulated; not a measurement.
{"formula": "Y12Cu6In", "space_group": "Im-3", "property": "orbital make-up of the electronic states", "method": {"name": "r²SCAN, with Löwdin's projections of the states", "program": "our DFT code", "known_error": "In our tests on 61 crystals, our DFT code and VASP agreed within 0.05 eV on a centre and 1 point on a share nine times in ten, but another choice of orbitals often changes a share by 10 to 60% of itself, and typically moves a centre by 0.1 eV, or by 0.3 for an early metal's d and 0.7 for a metal's p."}, "notes": ["Our DFT code projects the states on free atoms' orbitals, made orthogonal by Löwdin's method, and our own script averages over energy, so counts and shares are approximate.", "A shell's centre is the mean energy of the middle 80% of its filled states, over all its element's atoms, and its marks are the means around their 10% and 90% points. Its count includes its share of the bonds, so a formally empty shell has one too.", "Energies are from the Fermi level, and states are counted down to −12 eV, or −17 for Y 4d, In 5s and In 5p. A shell may have gaps between its marks, so its centre is a mean and needn't be a level. Weight in a distant band can pull a mark far out, and the centre too.", "Densities of states are of both spins, and are converged to about 5%, except beside narrow peaks and in dips. Those at the Fermi level are averaged over about 0.1 eV, so beside a steep edge they take in its tail.", "The rest of the states lies in shells that aren't named, such as most elements' outer s, or in no orbital, as between the atoms. Most metals' empty p shells aren't projected on, so their neighbours' counts and shares take in part of that weight.", "The d shell of Y is wide enough to take in part of the neighbours' states, so its weight in the filled states and at the Fermi level can be too high.", "These states are calculated without spin–orbit coupling, which would split In 5p."], "values": {"filled_shells": {"Y 4d": {"electrons_per_atom": 2.1, "centre_eV": -1.48, "lower_mark_eV": -3.9, "upper_mark_eV": -0.3}, "Cu 3d": {"electrons_per_atom": 9.7, "centre_eV": -3.54, "lower_mark_eV": -4.0, "upper_mark_eV": -3.0}, "In 5s": {"electrons_per_atom": 1.2, "centre_eV": -5.68, "lower_mark_eV": -6.3, "upper_mark_eV": -3.7}, "In 5p": {"electrons_per_atom": 2.9, "centre_eV": -1.59, "lower_mark_eV": -3.1, "upper_mark_eV": -0.5}}, "states_at_the_fermi_level_per_eV_per_atom": 0.43, "mean_states_per_eV_per_atom_in_ranges_from_the_fermi_level": {"−1.5 to 0 eV": 0.77, "−0.3 to 0 eV": 0.44, "0 to 0.3 eV": 0.85, "0 to 1.5 eV": 1.08}, "shares_at_the_fermi_level_percent": {"Y 4d": 68, "Cu 3d": 5, "In 5p": 2, "the rest": 24}, "states_at_the_fermi_level_per_eV_per_atom_of_its_element": {"Y 4d": 0.46, "Cu 3d": 0.066, "In 5s": 0.023, "In 5p": 0.2}}, "structure": {"cell": {"a": 9.885}, "sites": [["Y", "24g", 0, 0.188, 0.2993], ["Cu", "12e", 0.1225, 0, 0.5], ["In", "2a", 0, 0, 0]], "relaxed_in": "r²SCAN", "starting_structure": "a calculated one from the Alexandria database"}, "ground_state": {"method": "r²SCAN", "program": "our DFT code", "energy_above_hull_meV_per_atom": 0, "magnetic_order": "none"}, "notes_on_the_results": {"notes": ["Within 1.5 eV of the Fermi level the density of states, per eV and atom and averaged over about 0.1 eV, is highest (1.71) at +0.80 eV. Within 1.5 eV of the Fermi level it is lowest (0.28) at the lower end of that range."]}, "run_times": {"this_property": ["Our DFT code, r²SCAN single point with density of states (19 atoms, 5×5×5 k-mesh, 10×10×10 k-mesh for the density of states): 31 s on 16 vCPUs (AMD EPYC)."]}}